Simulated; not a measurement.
{"formula": "InN", "crystal": "InN", "space_group": "P6_3mc", "property": "how much a point defect lowers the lattice thermal conductivity", "of": {"defect": "Ti on In's site", "site": "2b (0.3333, 0.6667, -0.0022)", "charge": 1, "unpaired_electrons": 0, "guest's_distance_from_that_site_in_r²SCAN_Å": 0.01, "masses_amu": {"Ti": 47.9, "In": 114.8}, "1e20_per_cm3_as_percent_of_the_atoms": 0.16}, "series": ["Defects on In's site in InN, at a charge of +1, as scatterers of heat", "Ti on In's site in InN, at each charge, as a scatterer of heat", "Ti on In's site in different crystals, at a charge of +1, as a scatterer of heat"], "method": {"programs": "VASP 6.6.1 for the forces, phono3py 4.13 for three-phonon scattering and the Boltzmann equation, FourPhonon 1.3 for four-phonon scattering, and our own scripts for the sum over the three lowest branches, isotope scattering (by Tamura's formula), relaxations, force constants and T-matrix", "steps": ["The defect's spin and starting structure were taken from a separate search of ours in VASP, among several structures. By that search's energies in r²SCAN, set against HSE06's band edges, this is its stable charge for Fermi levels from 0 to 0.67 eV above the valence-band top, in a gap of 0.68 eV.", "It was relaxed in r²SCAN in supercells of 72 and 192 sites, and from r²SCAN's structure in HSE06 and in PBEsol in 72, each at that method's own lattice constants, in a uniform background charge. Since one k-point can distort a defect in the small supercell, r²SCAN relaxed it there with 3 symmetric ones, and the force that one alone then leaves was taken out of the other two methods' relaxations. Its distances and stretching constants are given for the large supercell in r²SCAN, and for the small one in the other two.", "In each of those, force constants were calculated for the guest and its first neighbours, and for any far-moved or spin-bearing atoms and their neighbours, by moves of ±0.02 Å, with symmetry used for equivalent atoms. In r²SCAN's small supercell that was done for the nearest 18 atoms, out to about the second neighbours, and every method takes the outer ones' part from there. HSE06 and PBEsol take the change from the small supercell to the large one from r²SCAN. Further out, to about 10 Å, the change in the force constants comes from the defect's strain and the pure crystal's third-order constants.", "Each phonon's rate of scattering is the T-matrix's, which holds to all orders for one defect in an endless crystal (after Mingo and others, 2010). It's averaged over the defect's orientations, multiplied by the concentration, and added to the phonon's other rates. A rate that is given for a frequency is a weighted mean over the phonons within about 12% of it, each scaled to it as the fourth power (or within about 20% and as the square, for the pure crystal's). So near a sharp resonance it can be far from the rate at that very frequency. Mass and bonds interfere, so their separate parts don't add up to the whole. A resonance here is a frequency at which one scattering channel's phase shift rises through an odd multiple of π/2, where that channel scatters as strongly as it can. It may be sharp or very broad, and is counted only if the shift goes on by at least 0.1π before it falls back. The shifts are found with the crystal's spectrum smoothed over about 0.2% of its highest frequency, so a resonance that needs a sharper feature of that spectrum, such as a flat band's edge, isn't counted. In 200 tests on coarser grids of frequencies and wavevectors, 96% gave the same result within 3%. In the others the lowest resonance moved by up to 60%, or was found on only one grid.", "The pure crystal was relaxed in each method, at 0 K and with no thermal expansion. HSE06's was relaxed in r²SCAN with the hybrid's change in the forces and stress added, as found in a supercell of 72 atoms.", "Its harmonic force constants come from moving each atom by ±0.02 Å, in r²SCAN in a supercell of 192 atoms. HSE06's and PBEsol's are those, plus the method's own difference from r²SCAN in 72 atoms. Each supercell has one k-point, away from Γ, and a cutoff of 420 eV. The dipoles' long-range part has VASP's Born charges in PBEsol, and the electronic permittivity in HSE06 from our DFT code. It's multiplied by 1.08 in HSE06 and 0.89 in PBEsol, as fitted to their distant force constants.", "Its third- and fourth-order constants were fitted to the forces in small, randomly shaken supercells, in r²SCAN and in PBEsol. HSE06 has no fit of its own. It takes r²SCAN's, with the third order multiplied by 1.02, the ratio of the two methods' cubic forces in one shaken supercell.", "The conductivity is the lattice's alone, with three-phonon, four-phonon and natural isotope scattering, and is a mean over directions unless one is named. Relaxation times were summed over a mesh of 10,625 wavevectors, except in the three lowest branches, which our own script summed over 6,000 distinct ones that crowd towards Γ. There the three- and four-phonon rates are interpolated, with the three-phonon ones near Γ calculated on meshes two and four times as fine. For longer waves than were calculated, both are taken to fall as the square of the frequency. What the full solution of the Boltzmann equation adds to the relaxation times' result was taken from a mesh of 2,025 wavevectors, and the tunnelling between branches was added."], "known_error": "This method missed our pass mark against measurements at 300 K. For 11 impurities that give few free carriers, r²SCAN's added thermal resistivity is typically off by a factor of 1.6, either way, where the mark was 1.5. The worst three are off by 2.5 to 3, and the conductivity itself typically by 22%. Of 21 pairs of their samples that differ clearly, 15 are in the right order. A twelfth impurity gave no result. It's much worse for dopants that give free carriers. For five in Si, 3C-SiC and GaN, the measured added resistivity is typically four times r²SCAN's, and can be far more, probably because the carriers' own scattering is left out. So these values aren't those of a crystal with that many free carriers. The change in the force constants is cut off beyond the nearest atoms, in every method alike. Against r²SCAN's own forces for a frozen sound wave, on ten dopants, that put the bonds' part of the scattering off by about 10% in the middle of the acoustic band, and by a typical factor of 1.5 (2.7 at worst) at the lowest frequencies tested, either way. Against published calculations of 12 defects, r²SCAN's added resistivity is within 40% for nine. For three shallow dopants it's about two to four times smaller than theirs, which we haven't explained."}, "results": {"r²SCAN": {"mean_conductivity_at_300_K_without_free_carriers_W_per_m_K": {"pure": 114, "1e17 per cm³": 114, "1e18 per cm³": 112, "1e19 per cm³": 99.3, "1e20 per cm³": 64.1, "1e21 per cm³": 26.3}, "defects_per_cm3_that_lower_it_by": {"a tenth": 7.2e+18, "half": 1.5e+20}, "with_1e20_defects_per_cm3": {"fall_at_300_K_percent": 44, "added_thermal_resistivity_at_300_K_m_K_per_kW": 6.8, "conductivity_at_300_K_with_part_of_the_scattering_W_per_m_K": {"the change of mass alone": 73.7, "the change of the bonds alone": 77.8}, "other_conductivities_W_per_m_K": {"across c, at 300 K": {"pure": 111, "with_defects": 62.6}, "along c, at 300 K": {"pure": 120, "with_defects": 67.1}, "at 200 K": {"pure": 196, "with_defects": 94.4}, "at 400 K": {"pure": 78.2, "with_defects": 48.8}, "at 600 K": {"pure": 46.4, "with_defects": 33.1}, "with boundaries that limit free paths to 20 nm, at 300 K": {"pure": 12.7, "with_defects": 9.93}, "with boundaries that limit free paths to 100 nm, at 300 K": {"pure": 35.3, "with_defects": 21.9}, "with boundaries that limit free paths to 1000 nm, at 300 K": {"pure": 80.0, "with_defects": 42.4}}, "below_which_half_of_the_heat_is_carried_by_relaxation_times_at_300_K": {"frequency_THz": {"pure": 2.7}, "free_path_nm": {"pure": 260}}, "mean_scattering_rates_of_phonons_at_300_K_per_ns": {"0.5 THz": {"by_the_defects": 0.0098, "by_their_mass_alone": 0.0067, "by_their_bonds_alone": 0.0031, "in_the_pure_crystal": 1.4}, "1 THz": {"by_the_defects": 0.17, "by_their_mass_alone": 0.1, "by_their_bonds_alone": 0.067, "in_the_pure_crystal": 3.0}, "1.5 THz": {"by_the_defects": 0.98, "by_their_mass_alone": 0.5, "by_their_bonds_alone": 0.5, "in_the_pure_crystal": 5.3}, "2 THz": {"by_the_defects": 3.6, "by_their_mass_alone": 1.6, "by_their_bonds_alone": 2.2, "in_the_pure_crystal": 11}, "3 THz": {"by_the_defects": 30, "by_their_mass_alone": 15, "by_their_bonds_alone": 23, "in_the_pure_crystal": 38}, "4 THz": {"by_the_defects": 57, "by_their_mass_alone": 38, "by_their_bonds_alone": 38, "in_the_pure_crystal": 25}}}, "lowest_resonance": {"frequency_THz": 4.7}, "the_guest's_neighbours": [{"to": "4 N", "distance_Å": 1.96, "stretching_constant_eV_per_Å2": 9.2}], "In's_neighbours_in_the_pure_crystal": [{"to": "3 N", "distance_Å": 2.16, "stretching_constant_eV_per_Å2": 7.0}, {"to": "1 N", "distance_Å": 2.17, "stretching_constant_eV_per_Å2": 6.5}], "principal_stiffnesses_against_moving_that_atom_alone_eV_per_Å2": {"Ti": [22.2, 23.0, 23.0], "In in the pure crystal": [13.9, 14.7, 14.7]}}, "HSE06": {"mean_conductivity_at_300_K_without_free_carriers_W_per_m_K": {"pure": 128, "1e17 per cm³": 128, "1e18 per cm³": 125, "1e19 per cm³": 110, "1e20 per cm³": 71.0, "1e21 per cm³": 30.0}, "defects_per_cm3_that_lower_it_by": {"a tenth": 6.3e+18, "half": 1.4e+20}, "with_1e20_defects_per_cm3": {"fall_at_300_K_percent": 44, "added_thermal_resistivity_at_300_K_m_K_per_kW": 6.3, "conductivity_at_300_K_with_part_of_the_scattering_W_per_m_K": {"the change of mass alone": 81.0, "the change of the bonds alone": 86.5}, "other_conductivities_W_per_m_K": {"across c, at 300 K": {"pure": 126, "with_defects": 69.8}, "along c, at 300 K": {"pure": 132, "with_defects": 73.2}, "at 200 K": {"pure": 221, "with_defects": 105}, "at 400 K": {"pure": 87.6, "with_defects": 53.9}, "at 600 K": {"pure": 52.0, "with_defects": 36.6}, "with boundaries that limit free paths to 20 nm, at 300 K": {"pure": 13.3, "with_defects": 10.4}, "with boundaries that limit free paths to 100 nm, at 300 K": {"pure": 37.6, "with_defects": 23.0}, "with boundaries that limit free paths to 1000 nm, at 300 K": {"pure": 87.7, "with_defects": 45.3}}, "below_which_half_of_the_heat_is_carried_by_relaxation_times_at_300_K": {"frequency_THz": {"pure": 2.8}, "free_path_nm": {"pure": 280}}, "mean_scattering_rates_of_phonons_at_300_K_per_ns": {"0.5 THz": {"by_the_defects": 0.0084, "by_their_mass_alone": 0.006, "by_their_bonds_alone": 0.0024, "in_the_pure_crystal": 1.1}, "1 THz": {"by_the_defects": 0.14, "by_their_mass_alone": 0.092, "by_their_bonds_alone": 0.053, "in_the_pure_crystal": 2.6}, "1.5 THz": {"by_the_defects": 0.81, "by_their_mass_alone": 0.45, "by_their_bonds_alone": 0.39, "in_the_pure_crystal": 4.8}, "2 THz": {"by_the_defects": 2.9, "by_their_mass_alone": 1.4, "by_their_bonds_alone": 1.7, "in_the_pure_crystal": 9.6}, "3 THz": {"by_the_defects": 25, "by_their_mass_alone": 13, "by_their_bonds_alone": 19, "in_the_pure_crystal": 38}, "4 THz": {"by_the_defects": 51, "by_their_mass_alone": 34, "by_their_bonds_alone": 34, "in_the_pure_crystal": 25}}}, "lowest_resonance": {"frequency_THz": 4.9}, "the_guest's_neighbours": [{"to": "1 N", "distance_Å": 1.95, "stretching_constant_eV_per_Å2": 9.2}, {"to": "3 N", "distance_Å": 1.97, "stretching_constant_eV_per_Å2": 8.4}], "In's_neighbours_in_the_pure_crystal": [{"to": "4 N", "distance_Å": 2.16, "stretching_constant_eV_per_Å2": 6.9}], "principal_stiffnesses_against_moving_that_atom_alone_eV_per_Å2": {"Ti": [22.4, 23.2, 23.2], "In in the pure crystal": [14.2, 15.1, 15.1]}}, "PBEsol": {"mean_conductivity_at_300_K_without_free_carriers_W_per_m_K": {"pure": 109, "1e17 per cm³": 108, "1e18 per cm³": 107, "1e19 per cm³": 95.4, "1e20 per cm³": 61.6, "1e21 per cm³": 25.0}, "defects_per_cm3_that_lower_it_by": {"a tenth": 7.7e+18, "half": 1.5e+20}, "with_1e20_defects_per_cm3": {"fall_at_300_K_percent": 43, "added_thermal_resistivity_at_300_K_m_K_per_kW": 7.0, "conductivity_at_300_K_with_part_of_the_scattering_W_per_m_K": {"the change of mass alone": 71.3, "the change of the bonds alone": 74.9}, "other_conductivities_W_per_m_K": {"across c, at 300 K": {"pure": 106, "with_defects": 60.2}, "along c, at 300 K": {"pure": 115, "with_defects": 64.5}, "at 200 K": {"pure": 188, "with_defects": 90.9}, "at 400 K": {"pure": 74.4, "with_defects": 46.9}, "at 600 K": {"pure": 43.9, "with_defects": 31.7}, "with boundaries that limit free paths to 20 nm, at 300 K": {"pure": 12.3, "with_defects": 9.6}, "with boundaries that limit free paths to 100 nm, at 300 K": {"pure": 33.9, "with_defects": 21.2}, "with boundaries that limit free paths to 1000 nm, at 300 K": {"pure": 76.4, "with_defects": 40.9}}, "below_which_half_of_the_heat_is_carried_by_relaxation_times_at_300_K": {"frequency_THz": {"pure": 2.6}, "free_path_nm": {"pure": 280}}, "mean_scattering_rates_of_phonons_at_300_K_per_ns": {"0.5 THz": {"by_the_defects": 0.011, "by_their_mass_alone": 0.0072, "by_their_bonds_alone": 0.0038, "in_the_pure_crystal": 1.4}, "1 THz": {"by_the_defects": 0.19, "by_their_mass_alone": 0.11, "by_their_bonds_alone": 0.082, "in_the_pure_crystal": 3.1}, "1.5 THz": {"by_the_defects": 1.1, "by_their_mass_alone": 0.54, "by_their_bonds_alone": 0.61, "in_the_pure_crystal": 5.5}, "2 THz": {"by_the_defects": 4.3, "by_their_mass_alone": 1.7, "by_their_bonds_alone": 2.8, "in_the_pure_crystal": 11}, "3 THz": {"by_the_defects": 31, "by_their_mass_alone": 16, "by_their_bonds_alone": 24, "in_the_pure_crystal": 37}, "4 THz": {"by_the_defects": 58, "by_their_mass_alone": 40, "by_their_bonds_alone": 38, "in_the_pure_crystal": 23}}}, "lowest_resonance": {"frequency_THz": 4.7}, "the_guest's_neighbours": [{"to": "1 N", "distance_Å": 1.95, "stretching_constant_eV_per_Å2": 9.4}, {"to": "3 N", "distance_Å": 1.97, "stretching_constant_eV_per_Å2": 8.6}], "In's_neighbours_in_the_pure_crystal": [{"to": "4 N", "distance_Å": 2.16, "stretching_constant_eV_per_Å2": 6.8}], "principal_stiffnesses_against_moving_that_atom_alone_eV_per_Å2": {"Ti": [21.5, 22.2, 22.2], "In in the pure crystal": [13.5, 14.2, 14.2]}}}, "agreement": "At 300 K, 1e20 of these defects per cm³ lower the mean conductivity by 44% in r²SCAN, 44% in HSE06 and 43% in PBEsol. So the methods agree closely on the added resistivity, whose largest value is 1.12 times the smallest. Beside that of the In that it replaces, the guest's mean stiffness is 57% higher in r²SCAN, 55% higher in HSE06 and 57% higher in PBEsol. In every method the changes of mass and of the bonds scatter about equally. The lowest resonance is at 4.7 THz in r²SCAN, 4.9 THz in HSE06 and 4.7 THz in PBEsol.", "structure": {"host": {"cell_in_Å": {"r²SCAN": {"a": 3.552, "c": 5.729}, "HSE06": {"a": 3.541, "c": 5.712}, "PBEsol": {"a": 3.538, "c": 5.716}}, "sites_in_r²SCAN": [["In", "2b", 0.3333, 0.6667, -0.0022], ["N", "2b", 0.3333, 0.6667, 0.3772]], "starting_structure": "a measured one from the Crystallography Open Database"}, "the_guest's_place_in_r²SCAN_as_fractions_of_the_cell": [0.333, 0.667, 0.999], "nearby_atoms_in_r²SCAN_in_Å_from_the_guest_with_x_along_a_and_y_in_the_plane_of_a_and_b": [["Ti", 0.0, 0.0, 0.0], ["N", 0.0, 0.0, 1.96], ["N", 1.62, -0.93, -0.63], ["N", 0.0, 1.86, -0.63], ["N", -1.62, -0.93, -0.63], ["In", 1.77, -1.02, 2.83], ["In", 0.0, 2.05, 2.83], ["In", -1.77, -1.02, 2.83], ["In", 0.0, 2.03, -2.86], ["In", 1.76, -1.01, -2.86], ["In", -1.76, -1.02, -2.86], ["In", -1.77, 3.06, -0.01], ["In", 1.76, -3.06, -0.01], ["In", 3.53, 0.01, -0.01], ["In", 1.78, 3.05, -0.01], ["In", -3.53, 0.01, -0.01], ["In", -1.76, -3.07, -0.01], ["N", 0.0, 0.0, -3.57]]}, "notes": {"on all the methods": ["These values are for this defect alone, spread at random, with no clusters or precipitates. The higher concentrations may be far more than the crystal can dissolve.", "A charged defect comes with free carriers or with other defects that balance its charge, and their own scattering is left out, as is any heat that carriers conduct. For a shallow dopant, the free carriers can scatter more than the dopant does.", "The charge's pull on the ions is included only within the supercell. In 16 tests in r²SCAN, carrying it on to 11 Å by Coulomb's law typically raised the added resistivity by about 10% (from −4 to +21%), so it's probably a little low here, unless other charges screen that pull. The rates at the lowest frequencies typically rose by half, and at most nearly threefold, while some others fell. In 56 more tests it moved the lowest resonance by over 10% in about a tenth, and at most by a factor of two.", "Spin–orbit coupling is left out.", "In r²SCAN, the added resistivity at 1e20 per cm³ changes by 1.8% without the finest mesh of wavevectors, by relaxation times, and by 7.5% if the second neighbours' own force constants come from the strain alone.", "In the small supercell, one k-point leaves a force of up to 0.11 eV/Å in r²SCAN on the structure that was relaxed with several. So the defect feels its periodic images strongly there, and the other methods' differences from r²SCAN are less sure.", "The pure crystal's band gap closes, or nearly so, at Γ in PBEsol. The supercells' k-points avoid Γ, and have a gap.", "The pure crystal's own force constants and scattering rates were calculated once beforehand, in 780 core-hours, which the runs below leave out.", "VASP prints its BRMIX warning once in a charged cell's first, rough run, since that starts from neutral atoms' density. That one is harmless."]}, "run_times": ["r²SCAN relaxation in VASP, 2 runs (72 to 192 atoms): 857 to 1,786 s each on 32 vCPUs (Intel Xeon).", "r²SCAN relaxation in VASP (72 atoms): 172 s on 16 vCPUs (AMD EPYC).", "r²SCAN force constants in VASP, 3 runs (72 atoms): 685 to 2,216 s each on 16 vCPUs (AMD EPYC, Intel Xeon).", "the change in the force constants, and the supercell's stability, 4 runs: 1 to 2 s each on 4 vCPUs (AMD EPYC, Intel Xeon).", "r²SCAN force constants in VASP, 3 runs (192 atoms): 3,349 to 4,022 s each on 32 vCPUs (AMD EPYC, Intel Xeon).", "the T-matrix, and the Boltzmann equation in phono3py, 3 runs: 225 to 274 s each on 16 vCPUs (AMD EPYC).", "the scattering's phase shifts, for any resonances, 3 runs: 61 to 67 s each on 16 vCPUs (AMD EPYC).", "HSE06 relaxation in VASP (72 atoms): 872 s on 32 vCPUs (AMD EPYC).", "HSE06 force constants in VASP, 3 runs (72 atoms): 1,428 to 2,636 s each on 32 vCPUs (AMD EPYC, Intel Xeon).", "PBEsol relaxation in VASP (72 atoms): 120 s on 16 vCPUs (Intel Xeon).", "PBEsol force constants in VASP (72 atoms): 1,981 s on 16 vCPUs (AMD EPYC)."]}